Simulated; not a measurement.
{"formula": "AgSeO3", "space_group": "C2/m", "property": "electronic permittivity and Born charges", "method": {"name": "HSE06 perturbation theory, with the ions held, on the structure from r²SCAN+rVV10, in its magnetic order", "program": "dft", "known_error": "In our tests of HSE06 on 15 magnetic insulators, beside four in which it gave no value or didn't finish, the electronic permittivity was typically 6% from the measured one, and no crystal's mean error was much over 10%, except in two compounds of Eu, whose values were 20 and 51% too high, but no tested crystal was made of layers or chains or had a moment on a 4d or 5d metal."}, "notes": ["The indices and the reflectance, at normal incidence, hold well below the gap and above the vibrations, and the polarisability is by Clausius and Mossotti's relation. A single permittivity is a mean over directions, and the single index and the reflectance follow from the mean electronic permittivity. The principal indices are listed lowest first, and the birefringence is their spread.", "Tensors have x along a and y in the plane of a and b, and a Born tensor is that of the atom at its site's listed position, with a row for each direction of the field. An element's sites are numbered in the structure's order.", "The structure's stability wasn't tested in HSE06.", "The remaining notes are on the crystal's structure and ground state.", "Without a U, the gap in r²SCAN+rVV10 of a compound with moments on an open d shell can be several times too narrow.", "r²SCAN+rVV10 can choose the wrong magnetic order, or give one to a crystal that really has none."], "caution": "Some of these results are doubtful; see the notes after them.", "structure": {"cell": {"a": 6.385, "b": 7.591, "c": 7.249, "beta": 117.92}, "sites": [["Ag", "4e", 0.25, 0.25, 0], ["Se", "4i", 0.1647, 0, 0.3554], ["O", "4i", 0.1286, 0, 0.848], ["O", "8j", 0.2728, 0.1787, 0.2915]], "relaxed_in": "r²SCAN+rVV10", "starting_structure": "a calculated one, made by putting other elements into a structure from the Materials Project or the Crystallography Open Database and relaxing it with the learned potential PET-OMat"}, "values": {"electronic_permittivity": 5.08, "refractive_index": 2.25, "principal_refractive_indices": [1.967, 2.328, 2.442], "birefringence": 0.475, "reflectance_below_the_gap": 0.149, "electronic_polarisability_Å3_per_formula_unit": 10.7, "electronic_permittivity_tensor": [[5.17, 0, -0.57], [0, 5.96, 0], [-0.57, 0, 4.12]], "born_charges_e": [{"site": "Ag", "mean": 1.93, "tensor": [[1.69, 1.19, -0.36], [0.91, 2.59, -0.33], [-0.36, 0, 1.51]]}, {"site": "Se", "mean": 3.02, "tensor": [[3.44, 0, 1.32], [0, 3.85, 0], [0.47, 0, 1.76]]}, {"site": "O1", "mean": -1.63, "tensor": [[-1.96, 0, -1.97], [0, -2.0, 0], [-0.35, 0, -0.93]]}, {"site": "O2", "mean": -1.66, "tensor": [[-1.58, -0.81, 0.5], [-1.18, -2.22, 1.06], [0.12, 0.25, -1.17]]}]}, "ground_state": {"method": "r²SCAN+rVV10", "program": "dft", "energy_above_hull_meV_per_atom": 56, "magnetic_order": "antiferromagnetic"}, "notes_on_the_results": {"notes": ["Light that passes straight through the layers has indices of 2.255 and 2.442, which differ by 0.186.", "Where the gap without exact exchange is narrow or closed, as it is here, HSE06's electronic permittivity can be far off.", "The remaining notes are on the crystal's structure and ground state.", "Another structure of this formula, one built by analogy in space group Pnma, lies 36 meV per atom below the crystal."]}, "run_times": {"this_property": ["HSE06 single point (20 atoms, 36 k-points, spin-polarised): 60 s on 16 vCPUs (Intel Xeon).", "HSE06 DFPT permittivity and Born charges with their ground state (20 atoms, 36 k-points, further k-points of its own for the field's response, spin-polarised): 18 min on 32 vCPUs (Intel Xeon).", "Together these used 9.7 vCPU-hours."]}}